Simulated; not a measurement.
{"formula": "Y5Sn3", "space_group": "I4/mcm", "property": "Bader charges", "method": {"name": "r²SCAN, with Bader's analysis of the density", "program": "our DFT code", "known_error": "In our tests on over 100 crystals, our DFT code's and VASP's mean charges of an element differed by 0.01 e in the median, and by about 0.3 e at most, in perchlorates, where our DFT code's match a calculation with all the electrons."}, "notes": ["Sites are numbered by element in the order of the structure's list, and are given only where an element's atoms differ by 0.05 e or more.", "A Bader charge is not an oxidation state: in a salt it's usually smaller, and in an alloy it also counts how the atoms share the space.", "Our own script averages the atoms' charges, and gives any maximum of the density on a bond between two like atoms of a non-metal or metalloid to those atoms.", "Electrons between the atoms, as in an electride, count as an atom's unless the density has a maximum there.", "The values leave out spin–orbit coupling.", "The remaining notes are on the crystal's structure and ground state.", "r²SCAN can give a metal moments that are too large, or that the real one lacks, and can choose the wrong order."], "values": {"mean_charges_e": {"Y": 1.31, "Sn": -2.19}, "charges_of_unlike_sites_e": {"Y1": 1.14, "Y2": 1.36, "Sn1": -1.92, "Sn2": -2.33}, "mean_basin_volumes_Å3": {"Y": 20.0, "Sn": 42.1}}, "structure": {"cell": {"a": 12.03, "c": 6.253}, "sites": [["Y", "4b", 0, 0.5, 0.25], ["Y", "16k", 0.0803, 0.2169, 0], ["Sn", "4a", 0, 0, 0.25], ["Sn", "8h", 0.1609, 0.6609, 0]], "relaxed_in": "r²SCAN", "starting_structure": "a guess, made by putting other elements into another crystal's structure, and relaxing or resizing it with learned potentials"}, "ground_state": {"method": "r²SCAN", "program": "our DFT code", "energy_above_hull_meV_per_atom": 48, "magnetic_order": "ferromagnetic"}, "notes_on_the_results": {"notes": ["The remaining notes are on the crystal's structure and ground state.", "The crystal lies 48 meV per atom above another structure of this formula, a measured one (COD 1527516) in space group P6_3/mcm."]}, "run_times": {"this_property": ["Our DFT code, r²SCAN single point with Bader charges (16 atoms, 192 k-points, spin-polarised): 80 s on 16 vCPUs (Intel Xeon)."]}}